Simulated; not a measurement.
{"formula": "MgAl2C2", "space_group": "P-3m1", "property": "surface energy and band edges", "of": {"face": "(1 0 -1 0)", "termination": "half a plane of Mg, with AlC at 0.97 Å beneath it as cut"}, "method": {"name": "r²SCAN on a slab, with HSE06 for the band edges that are marked so", "program": "dft", "known_error": "In our tests on ten faces, ionisation energies were on average 0.4 eV off in HSE06 and 0.8 in r²SCAN, and up to 1.1 and 1.7 too low (MgO), and seven faces' affinities 0.3 and 0.4 eV off on average, and up to 0.9 and 1.2; the surface energy is untested."}, "notes": ["The band edges are the crystal's own, and leave out the face's states in the gap.", "The cut leaves half of one plane on each side, and a face that ends in a whole plane can have very different values.", "The cut breaks 15.4 Mg–C (2.50 Å) and 10.2 Al–C (2.00 Å) bonds per nm², for the two new faces together.", "The slab is bare and stoichiometric. A learned potential (PET-OMat) chose its cut and starting positions, from which r²SCAN relaxed it, with its middle held. A reconstruction may have been missed.", "The remaining notes are on the crystal's structure and ground state.", "The gap in r²SCAN is typically 20 to 30% too narrow, by our tests."], "caution": "Some of these results are doubtful; see the notes after them.", "structure": {"cell": {"a": 3.373, "c": 5.785}, "sites": [["Mg", "1a", 0, 0, 0], ["Al", "2d", "1/3", "2/3", 0.3506], ["C", "2d", "1/3", "2/3", 0.7296]], "relaxed_in": "r²SCAN", "starting_structure": "a measured one from the Crystallography Open Database", "slab": {"atoms": 70, "thickness_A": 20.4, "surface_cell": {"a": 5.78, "b": 6.75, "gamma": 90.0}}}, "values": {"surface_energy_J_per_m2": 2.03, "ionisation_energy_eV": 3.41, "electron_affinity_eV": 1.29, "ionisation_energy_hse06_eV": 3.6, "electron_affinity_hse06_eV": 1.1, "gap_at_face_eV": 1.38, "empty_surface_states_below_conduction_bottom_eV": 0.75, "tensile_surface_stress_averaged_over_directions_N_per_m": 0.7, "outer_atoms_move_out_from_slab_middle_A": {"Mg": -0.41}}, "ground_state": {"method": "r²SCAN", "program": "dft", "energy_above_hull_meV_per_atom": 0, "magnetic_order": "none"}, "notes_on_the_results": {"notes": ["Relaxing forms new Al–C bonds of 2.08 Å in place of severed ones.", "It moves Al atoms by up to 1.8 Å, so the values are of a face that has rearranged, and may no longer end as it was cut.", "The surface stress isn't converged with thickness: a thinner slab gives 0.1 N/m."]}, "run_times": {"this_property": ["The learned potential PET-OMat, first guess at the structure, which DFT may not use (5 atoms): 9 s on 4 vCPUs (AMD EPYC).", "The learned potential PET-OMat, screening and relaxations of candidate slabs, 3 runs (at most 128 atoms): from 32 s (1 face) to 3.7 min (12 faces) on 16 vCPUs, summing to 5.0 min.", "r²SCAN relaxation in a fixed cell, 2 runs (25 k-points, cell with vacuum): 8 s (15 atoms, 4 steps) and 9 s (20 atoms, 2 steps) on 4 vCPUs (AMD EPYC).", "r²SCAN relaxation in a fixed cell, 4 runs (cell with vacuum): from 10 s (30 atoms, 15 k-points, 5 steps) to 21 s (70 atoms, 9 k-points, 6 steps) on 16 vCPUs (AMD EPYC), summing to 55 s.", "r²SCAN single point, 8 runs: from 5 s (5 atoms, 180 k-points) to 18 s (30 atoms, 18 k-points, cell with vacuum) on 4 vCPUs (AMD EPYC), summing to 76 s.", "r²SCAN single point, 4 runs (cell with vacuum): from 7 s (40 atoms, 18 k-points) to 18 s (70 atoms, 12 k-points) on 16 vCPUs (AMD EPYC), summing to 46 s.", "r²SCAN single point with band energies, 3 runs: from 4 s (5 atoms, 144 k-points, bands at 1 k-point) to 12 s (20 atoms, 36 k-points, bands at 19 k-points, cell with vacuum) on 4 vCPUs (AMD EPYC), summing to 22 s.", "r²SCAN single point with band energies, 2 runs (cell with vacuum): 16 s (40 atoms, 18 k-points, bands at 31 k-points) and 43 s (70 atoms, 12 k-points, bands at 29 k-points) on 16 vCPUs (AMD EPYC).", "HSE06 single point with band energies (5 atoms, 196 k-points, bands at 3 k-points): 6 s on 16 vCPUs (AMD EPYC).", "HSE06 single point, 3 runs (cell with vacuum): from 11 s (15 atoms, 16 k-points) to 4.6 min (50 atoms, 6 k-points) on 16 vCPUs (AMD EPYC), summing to 6.8 min.", "Together these used 4.0 vCPU-hours.", "These runs were for 3 cuts of its faces together."]}}